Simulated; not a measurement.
{"formula": "HfTiMnRh", "space_group": "F-43m", "property": "Bader charges", "method": {"name": "r²SCAN, with Bader's analysis of the density", "program": "our DFT code", "known_error": "In our tests on over 100 crystals, our DFT code's and VASP's mean charges of an element differed by 0.01 e in the median, and by about 0.3 e at most, in perchlorates, where our DFT code's match a calculation with all the electrons."}, "notes": ["A Bader charge is not an oxidation state: in a salt it's usually smaller, and in an alloy it also counts how the atoms share the space.", "Our own script averages the atoms' charges, and gives any maximum of the density on a bond between two like atoms of a non-metal or metalloid to those atoms.", "Electrons between the atoms, as in an electride, count as an atom's unless the density has a maximum there.", "The values leave out spin–orbit coupling."], "values": {"mean_charges_e": {"Hf": 1.42, "Ti": 1.36, "Mn": -0.81, "Rh": -1.97}, "mean_basin_volumes_Å3": {"Hf": 13.1, "Ti": 9.9, "Mn": 15.9, "Rh": 21.6}}, "structure": {"cell": {"a": 6.232}, "sites": [["Hf", "4a", 0, 0, 0], ["Ti", "4b", 0.5, 0.5, 0.5], ["Mn", "4c", 0.25, 0.25, 0.25], ["Rh", "4d", 0.75, 0.75, 0.75]], "relaxed_in": "r²SCAN", "starting_structure": "a calculated one from the Alexandria database"}, "ground_state": {"method": "r²SCAN", "program": "our DFT code", "energy_above_hull_meV_per_atom": 90, "magnetic_order": "none"}, "run_times": {"this_property": ["Our DFT code, r²SCAN single point with Bader charges (4 atoms, 15×15×15 k-mesh): 28 s on 4 vCPUs (Intel Xeon)."]}}